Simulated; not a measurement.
{"material": "amorphous SiO₂/largely crystalline HfO₂ with an oxide layer of 75% Ti and 25% Lu", "family": "dipole layers between amorphous silica and largely crystalline hafnia", "design": {"dopant": "Ti", "codopant": "Lu", "share": 25}, "added_cations_1e14_per_cm2": {"Lu": 1.81, "Ti": 5.44}, "method": "Learned potentials made this structure. NEP89 quenched the two films, and PET-MAD relaxed them, and then, with every mass set to 25 u, melted the middle of the stack at 5000 K, held it at 3200 K for 4.5 ps, cooled it to 1400 K in 9 ps and then to 100 K, and relaxed it. r²SCAN at 500 eV (PAW, Γ point, dipole correction) then relaxed it for up to 12 steps, towards 0.12 eV/Å. Atoms tagged 0 stayed where the potentials put them, and those tagged 2 moved as one body. The undoped stacks' and crystalline oxides' values were calculated beforehand in the DFT code, with the same PAW files. A threshold shift is the vacuum step of a blank, which is the same stack with a layer of HfO₂, less this stack's.", "check_against_measurements": "This method missed its check: for six elements, differences between mean shifts were 0.32 V off, where 0.25 was allowed and predicting no change gives 0.44. That supports a large change's direction, and not its size. The other quantities are unchecked. No measured shift was compared for Lu. Measured with Ti alone, in other stacks: about +0.25 V for 1 nm of its oxide (Maeng et al., Applied Physics Letters 96, 082905, 2010).", "limits": "There is no silicon channel, gate metal or fixed charge, and the layer was put at the interface by hand. The potentials have no explicit long-range electrostatics. PET-MAD's energies favour large dipoles more than r²SCAN's do, so it probably exaggerates differences between layers. The slab's free faces can set its gap. The melt's height is fixed by an assumed volume for each oxide, which the added thickness mostly repeats.", "note": "This is one small glass. Its step scatters from glass to glass by 0.6 to 1.2 V, depending on the layer, so only the mean of many is a prediction. A state's shares are as the DFT code divides it among the atoms, and another division would give other shares.", "zero_of_the_shifts": "The blank only adds HfO₂ to HfO₂, which should shift nothing, yet its vacuum step lies 0.26 ± 0.05 V from that of the stack with no layer, for an unknown cause. So the zero of these shifts is unsure by about that much, and those from the blank were mostly more negative than the measured ones. This layer's mean shift is negative from the blank and positive from the stack with no layer, so the calculation doesn't show which way it moves a threshold.", "threshold_shift_of_all_cells_V": {"mean": -0.099, "standard_error": 0.064, "cells": 126, "mean_from_the_stack_with_no_layer": 0.167}, "r2SCAN": {"vacuum_step_hafnia_less_silica_eV": -1.979, "slab_gap_eV": 3.394, "highest_filled_state_shares": {"O": 0.86, "Si": 0.01, "Hf": 0.02, "Lu": 0.1, "Ti": 0.01}, "lowest_empty_state_shares": {"O": 0.21, "Si": 0.0, "Hf": 0.04, "Lu": 0.01, "Ti": 0.74}, "threshold_shift_V": 0.276, "largest_force_left_eV_per_angstrom": 0.041, "dopants": {"Lu": {"effective_coordination_number": 5.63, "oxygen_bond_angstrom": 2.207, "share_of_its_oxygens_on_Si": 0.38, "share_of_its_oxygens_on_Hf": 0.62}, "Ti": {"effective_coordination_number": 4.43, "oxygen_bond_angstrom": 1.878, "share_of_its_oxygens_on_Si": 0.21, "share_of_its_oxygens_on_Hf": 0.72}}, "Si_O_Si_bridges": 42, "oxygens_on_one_Si": 12, "O_O_bonds": 0}, "structure_from_the_learned_potentials": {"cell_angstrom": [10.5, 10.5, 29.0], "elements": "O O O O O Si Si Si Si O Si Si O O O O O O O O Si Si O O Si Si O O O O Si O O Si Si O O Si O O Si Si Si Si O Si O O O O O O Si Si O O O Si O O O O O Si O O O O O Si O O Hf O Hf Hf Hf Hf O O O O O O O O O O O Hf O O O O O O O O O O O O O O Hf Hf Hf O O O O O Hf Hf Hf O O O O O Hf Hf Hf Hf Hf Hf O Hf O Hf Hf O O O O O Hf Hf O O Hf O O O O O O Lu O O Ti Ti O Ti O Ti O Ti O O O O O Lu O Ti O", "tags": "01101001111001001110010101100011110000111111101110000111000000000011100122111121112121122122212112121221121221212121121212212222112211112122211211111111111111111111111", "positions_angstrom": [[1.5, 6.109, 8.678], [7.15, 5.124, 13.362], [0.09, 8.179, 13.053], [9.453, 1.032, 5.351], [9.028, 6.389, 12.04], [4.208, 8.184, 6.356], [9.647, 2.476, 6.146], [8.33, 4.962, 12.271], [0.016, 7.057, 11.875], [5.224, 7.365, 16.171], [7.786, 5.185, 9.441], [3.072, 6.487, 8.545], [7.533, 4.379, 8.047], [1.177, 5.982, 12.049], [8.498, 3.562, 5.733], [2.8, 2.696, 7.67], [2.245, 1.363, 10.027], [2.067, 0.122, 12.536], [5.681, 7.814, 11.557], [9.347, 2.106, 7.709], [7.524, 4.675, 6.461], [9.672, 2.319, 12.785], [7.769, 8.031, 7.79], [4.796, 2.435, 10.794], [6.704, 9.218, 7.82], [0.013, 6.696, 9.012], [9.821, 1.706, 14.26], [3.265, 4.152, 5.586], [8.193, 6.123, 6.077], [9.105, 8.671, 5.55], [1.885, 1.436, 11.627], [4.56, 4.408, 12.704], [9.212, 0.427, 9.86], [6.008, 9.287, 12.144], [9.963, 10.041, 5.863], [0.976, 9.902, 5.343], [5.645, 8.907, 6.635], [2.952, 1.328, 8.535], [4.992, 10.378, 11.407], [8.382, 1.632, 12.1], [5.514, 7.41, 10.004], [3.649, 7.37, 15.617], [8.021, 0.578, 10.956], [4.445, 2.853, 12.297], [9.35, 5.62, 9.319], [2.338, 2.895, 6.114], [4.613, 8.508, 18.51], [3.982, 6.81, 9.883], [6.616, 6.306, 9.56], [3.351, 7.867, 7.709], [0.69, 3.065, 5.982], [9.98, 10.101, 7.485], [4.397, 5.188, 6.224], [5.243, 0.98, 10.229], [5.851, 8.811, 9.181], [4.775, 3.892, 15.572], [5.934, 4.643, 6.021], [2.359, 10.478, 5.958], [3.961, 5.355, 7.792], [3.424, 9.337, 5.536], [2.252, 0.192, 7.59], [2.692, 1.472, 5.364], [4.458, 0.77, 8.799], [8.807, 7.499, 6.683], [10.143, 7.243, 7.546], [4.354, 6.725, 5.609], [0.088, 7.652, 10.324], [6.819, 1.161, 10.053], [7.732, 4.377, 10.85], [9.003, 0.622, 8.266], [7.481, 0.161, 7.837], [3.148, 8.684, 14.871], [3.941, 5.048, 23.228], [5.091, 3.297, 23.653], [8.097, 8.679, 19.475], [8.645, 1.829, 15.822], [2.927, 8.597, 19.558], [0.671, 6.881, 17.802], [10.341, 3.307, 23.657], [1.542, 10.342, 20.009], [3.933, 2.324, 17.698], [1.542, 3.402, 20.014], [2.649, 3.305, 23.604], [9.032, 0.846, 17.632], [5.412, 5.048, 21.839], [6.779, 3.228, 20.014], [5.407, 2.227, 13.467], [5.411, 8.55, 21.836], [10.338, 10.306, 23.652], [6.594, 9.091, 15.575], [7.896, 10.304, 23.602], [7.938, 8.554, 21.645], [5.412, 1.551, 21.834], [9.303, 10.361, 19.885], [2.646, 10.302, 23.599], [6.748, 10.277, 19.938], [9.261, 3.103, 19.472], [2.69, 1.557, 21.644], [9.72, 8.302, 18.383], [2.689, 8.555, 21.64], [1.112, 1.667, 18.166], [5.088, 10.3, 23.649], [5.086, 6.798, 23.652], [0.61, 9.864, 15.36], [3.003, 4.681, 16.201], [1.277, 10.306, 22.126], [2.761, 1.73, 19.426], [7.94, 5.052, 21.647], [10.337, 6.803, 23.653], [6.376, 1.664, 18.07], [7.894, 6.807, 23.602], [8.418, 8.484, 15.183], [6.53, 3.301, 22.127], [8.004, 1.468, 19.411], [1.28, 3.307, 22.128], [4.299, 4.945, 18.01], [9.775, 5.509, 18.625], [7.941, 1.556, 21.646], [7.186, 3.09, 15.277], [7.898, 3.304, 23.604], [2.888, 5.064, 19.579], [3.939, 8.55, 23.225], [9.189, 8.553, 23.23], [8.12, 4.879, 19.51], [6.526, 6.8, 22.128], [9.192, 5.053, 23.231], [2.645, 6.805, 23.595], [3.944, 1.55, 23.228], [2.793, 6.767, 16.906], [0.204, 10.267, 18.405], [6.528, 10.302, 22.127], [0.161, 8.555, 21.84], [4.182, 6.636, 19.851], [4.136, 3.328, 19.952], [1.64, 8.792, 18.02], [7.074, 6.829, 19.819], [9.193, 1.556, 23.231], [5.489, 6.674, 18.277], [0.162, 1.559, 21.84], [2.69, 5.05, 21.642], [1.275, 6.804, 22.124], [1.619, 6.808, 19.85], [7.146, 0.505, 15.498], [0.16, 5.054, 21.838], [3.166, 1.001, 15.015], [6.944, 8.77, 17.818], [2.81, 2.636, 12.341], [2.433, 4.843, 13.15], [6.706, 4.889, 18.107], [0.215, 7.008, 15.898], [5.355, 3.327, 18.559], [0.191, 3.461, 18.242], [1.615, 4.778, 17.852], [10.167, 8.364, 14.834], [7.526, 9.714, 11.672], [6.01, 3.965, 14.192], [3.435, 6.063, 14.656], [2.222, 10.222, 14.389], [9.429, 3.914, 12.847], [5.032, 10.178, 16.623], [3.995, 0.086, 19.47], [5.855, 9.225, 13.732], [9.773, 3.298, 16.794], [5.098, 1.614, 15.729], [0.411, 2.049, 11.791], [5.453, 10.177, 18.356], [1.829, 3.948, 14.918]]}, "structure_after_r2SCAN": {"cell_angstrom": [10.5, 10.5, 29.0], "elements": "O O O O O Si Si Si Si O Si Si O O O O O O O O Si Si O O Si Si O O O O Si O O Si Si O O Si O O Si Si Si Si O Si O O O O O O Si Si O O O Si O O O O O Si O O O O O Si O O Hf O Hf Hf Hf Hf O O O O O O O O O O O Hf O O O O O O O O O O O O O O Hf Hf Hf O O O O O Hf Hf Hf O O O O O Hf Hf Hf Hf Hf Hf O Hf O Hf Hf O O O O O Hf Hf O O Hf O O O O O O Lu O O Ti Ti O Ti O Ti O Ti O O O O O Lu O Ti O", "tags": "01101001111001001110010101100011110000111111101110000111000000000011100122111121112121122122212112121221121221212121121212212222112211112122211211111111111111111111111", "positions_angstrom": [[1.5, 6.109, 8.678], [7.112, 5.512, 13.307], [0.016, 8.54, 12.901], [9.453, 1.032, 5.351], [8.984, 6.657, 11.961], [4.208, 8.184, 6.356], [9.647, 2.476, 6.146], [8.289, 5.24, 12.231], [-0.049, 7.354, 11.784], [5.178, 7.729, 16.002], [7.769, 5.245, 9.413], [3.072, 6.487, 8.545], [7.533, 4.379, 8.047], [1.116, 6.292, 11.988], [8.498, 3.562, 5.733], [2.8, 2.696, 7.67], [2.232, 1.435, 10.001], [1.914, 0.478, 12.562], [5.681, 7.895, 11.529], [9.347, 2.106, 7.709], [7.524, 4.675, 6.461], [9.667, 2.59, 12.634], [7.769, 8.031, 7.79], [4.796, 2.559, 10.653], [6.704, 9.218, 7.82], [0.018, 6.728, 9.003], [9.907, 1.941, 14.086], [3.265, 4.152, 5.586], [8.193, 6.123, 6.077], [9.105, 8.671, 5.55], [1.832, 1.72, 11.549], [4.627, 4.662, 12.437], [9.218, 0.456, 9.862], [5.976, 9.393, 12.077], [9.963, 10.041, 5.863], [0.976, 9.902, 5.343], [5.645, 8.907, 6.635], [2.952, 1.328, 8.535], [4.972, 10.491, 11.362], [8.401, 1.81, 12.008], [5.497, 7.448, 9.987], [3.618, 7.741, 15.416], [8.024, 0.687, 10.936], [4.444, 3.092, 12.111], [9.345, 5.662, 9.337], [2.338, 2.895, 6.114], [4.587, 8.89, 18.313], [3.97, 6.822, 9.892], [6.581, 6.351, 9.492], [3.351, 7.867, 7.709], [0.69, 3.065, 5.982], [9.98, 10.101, 7.485], [4.397, 5.188, 6.224], [5.255, 1.074, 10.184], [5.84, 8.843, 9.173], [4.774, 4.234, 15.394], [5.934, 4.643, 6.021], [2.359, 10.478, 5.958], [3.961, 5.355, 7.792], [3.424, 9.337, 5.536], [2.252, 0.192, 7.59], [2.692, 1.472, 5.364], [4.458, 0.77, 8.799], [8.807, 7.499, 6.683], [10.143, 7.243, 7.546], [4.354, 6.725, 5.609], [0.046, 7.82, 10.203], [6.829, 1.257, 10.016], [7.683, 4.534, 10.874], [9.003, 0.622, 8.266], [7.481, 0.161, 7.837], [3.038, 9.059, 14.738], [3.935, 5.44, 22.966], [5.085, 3.689, 23.391], [8.111, 9.063, 19.232], [8.634, 2.149, 15.564], [2.885, 8.988, 19.307], [0.654, 7.244, 17.563], [10.335, 3.699, 23.395], [1.519, 10.725, 19.725], [3.877, 2.721, 17.477], [1.52, 3.787, 19.755], [2.643, 3.697, 23.342], [8.977, 1.224, 17.377], [5.406, 5.441, 21.577], [6.763, 3.618, 19.756], [5.347, 2.494, 13.328], [5.405, 8.942, 21.574], [10.332, 10.698, 23.39], [6.59, 9.403, 15.433], [7.89, 10.696, 23.34], [7.932, 8.946, 21.383], [5.406, 1.944, 21.572], [9.3, 10.75, 19.593], [2.641, 10.694, 23.337], [6.746, 10.663, 19.686], [9.228, 3.488, 19.198], [2.685, 1.949, 21.382], [9.707, 8.664, 18.124], [2.683, 8.948, 21.378], [1.078, 2.054, 17.9], [5.082, 10.693, 23.387], [5.08, 7.191, 23.39], [0.486, 10.207, 15.422], [2.997, 5.042, 15.988], [1.271, 10.699, 21.864], [2.728, 2.116, 19.158], [7.934, 5.445, 21.385], [10.331, 7.195, 23.391], [6.334, 2.055, 17.817], [7.889, 7.199, 23.34], [8.377, 8.71, 15.028], [6.524, 3.693, 21.865], [7.99, 1.853, 19.145], [1.274, 3.699, 21.866], [4.283, 5.327, 17.781], [9.76, 5.869, 18.369], [7.935, 1.948, 21.384], [7.155, 3.373, 15.033], [7.892, 3.696, 23.342], [2.866, 5.445, 19.328], [3.933, 8.942, 22.963], [9.184, 8.946, 22.968], [8.102, 5.267, 19.253], [6.52, 7.193, 21.866], [9.187, 5.445, 22.969], [2.639, 7.198, 23.333], [3.938, 1.942, 22.966], [2.757, 7.125, 16.693], [0.193, 10.641, 18.074], [6.522, 10.694, 21.865], [0.155, 8.948, 21.578], [4.156, 7.014, 19.616], [4.118, 3.714, 19.722], [1.632, 9.157, 17.761], [7.068, 7.21, 19.587], [9.187, 1.948, 22.969], [5.475, 7.064, 18.064], [0.157, 1.952, 21.579], [2.684, 5.443, 21.38], [1.269, 7.197, 21.862], [1.59, 7.189, 19.601], [7.157, 0.799, 15.26], [0.155, 5.447, 21.576], [3.078, 1.373, 14.992], [6.921, 9.1, 17.61], [2.807, 2.93, 12.166], [2.502, 5.182, 12.926], [6.688, 5.271, 17.863], [0.2, 7.306, 15.66], [5.335, 3.721, 18.328], [0.149, 3.842, 17.963], [1.592, 5.145, 17.602], [10.117, 8.702, 14.695], [7.507, 9.846, 11.68], [5.97, 4.291, 13.998], [3.469, 6.433, 14.443], [2.094, 10.619, 14.396], [9.34, 4.16, 12.828], [5.024, 10.525, 16.429], [3.971, 0.482, 19.239], [5.757, 9.37, 13.653], [9.732, 3.66, 16.517], [5.105, 1.952, 15.55], [0.394, 2.44, 11.599], [5.424, 10.538, 18.164], [1.865, 4.306, 14.679]]}, "run_times": ["melt and quench of 2 cells with the learned potential PET-MAD, 64 runs (167 atoms): 2,076 to 5,847 s each on 4 vCPUs (AMD EPYC, Intel Xeon).", "r²SCAN relaxation, 128 runs (167 atoms): 122 to 1,165 s each on 16 vCPUs (AMD EPYC, Intel Xeon).", "HSE06 single point, 4 runs (167 atoms): 754 to 1,381 s each on 16 vCPUs (Intel Xeon)."]}